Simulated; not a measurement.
{"formula": "LaFePdSb2", "space_group": "P2_1/m", "property": "altermagnetism and spin splitting", "method": {"name": "r²SCAN", "program": "dft", "known_error": "Its classing of a given order agreed with a second analysis for all 137 antiferromagnets in our tests, so it is as sure as the calculated order and structure."}, "notes": ["These values belong to the calculated collinear order, which may well not be the real one, and another order would have others.", "In the calculated order, spins are opposed in all of the Fe–Fe pairs at 3.69 Å and in none at 4.30 Å. The real crystal's pattern can be another.", "The values leave out spin–orbit coupling.", "The remaining notes are on the crystal's structure and ground state.", "r²SCAN puts the magnetic metals Cr, Fe and Co too low in energy beside many of their compounds, so one that has been made can seem unstable, most of all where that element is among its competing phases.", "r²SCAN can give a metal moments that are too large, or that the real one lacks, and can choose the wrong order."], "caution": "The crystal's structure or ground state is in some doubt; see the notes after the results.", "structure": {"cell": {"a": 4.718, "b": 4.781, "c": 9.89, "beta": 91.1}, "sites": [["La", "2e", 0.2379, 0.25, 0.2576], ["Fe", "2e", 0.1911, 0.25, 0.893], ["Pd", "2e", 0.7073, 0.25, 0.4964], ["Sb", "2e", 0.2223, 0.25, 0.6364], ["Sb", "2e", 0.7108, 0.25, 0.0074]], "relaxed_in": "r²SCAN", "starting_structure": "a calculated one from the Open Quantum Materials Database"}, "values": {"is_altermagnet": false, "largest_spin_moment_within_a_sphere_μB": 2.45}, "ground_state": {"method": "r²SCAN", "program": "dft", "energy_above_hull_meV_per_atom": 131, "magnetic_order": "antiferromagnetic"}, "notes_on_the_results": {"notes": ["It isn't an altermagnet, since a translation takes one spin's atoms to the other's, which makes the two spins' bands the same at every k-point. None of the orders that were searched is one.", "The remaining notes are on the crystal's structure and ground state.", "The crystal's relaxation began in space group P4/nmm with 10 atoms in the primitive cell, and didn't keep that symmetry.", "The pattern of the opposed spins is in doubt, since the order that was lowest in rougher runs seems to lack a change of structure by which the ground state gained."]}}